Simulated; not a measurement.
{"formula": "SrAu2O4", "space_group": "I4_1/a", "property": "point defect", "of": {"defect": "interstitial O"}, "method": {"name": "DD-RSH-CAM supercell at one k-point, with the atoms held where r²SCAN left them after a search in PBEsol, and corrected for its size", "program": "VASP 6.6.1, with our DFT code for the band gap and the permittivities, and pydefect 0.10.1 for the correction", "known_error": "This sort of defect wasn't checked systematically, but donors' levels deeper than 0.1 eV were 0.4 eV from measured ones on average, and anion vacancies' 0.2 eV."}, "notes": ["Charges from 0 to −2 were calculated, in a supercell of 70 atoms whose images lie 10.2 Å apart. There, at one mean-value k-point, away from Γ, VASP relaxed nine defect structures with PBEsol, and then, with r²SCAN, the best at each charge that the defect held. A relaxation stops, often at its first step in the second functional, once it is predicted to gain under 4 meV more in the first or 8 meV in the second, and that gain is counted. One that runs out of steps may have up to 50 meV left. The size correction (after Kumagai and Oba) uses a static permittivity of 8.9 to 10.8 by axis.", "Each charge's spin was chosen at a k-point that splits degenerate levels, and in PBEsol unless another came close there, so a higher one may be the true one. Only its likeliest places were calculated, so a lower one may have been missed. Only the nearest neighbours are listed, so longer bonds may be left out.", "The remaining notes are on the crystal's structure and ground state.", "In our tests on compounds of Rh, Ir, Pd, Pt or Au with oxygen or a halogen, the gap in r²SCAN was typically 30 to 50% narrower than HSE06's, which may itself be too wide.", "With spin–orbit coupling a gap in r²SCAN is usually too narrow, so it needn't be nearer the real one than the gap without."], "caution": "Some of these results are doubtful; see the notes after them.", "structure": {"origin_choice": 2, "cell": {"a": 6.213, "c": 10.188}, "sites": [["Sr", "4a", 0, 0.25, 0.125], ["Au", "8d", 0, 0, 0.5], ["O", "16f", 0.151, 0.4692, 0.3268]], "relaxed_in": "r²SCAN", "starting_structure": "a measured one from the Crystallography Open Database"}, "values": {"host_band_gap_eV": 4.21, "stable_charges": [0, -1], "further_charges_may_be_stable": true, "transition_levels": [{"charges": "0/-1", "above_valence_band_eV": 4.18, "below_conduction_band_eV": 0.04}]}, "ground_state": {"method": "r²SCAN", "program": "our DFT code", "energy_above_hull_meV_per_atom": 0, "magnetic_order": "none"}, "notes_on_the_results": {"notes": ["VASP then ran DD-RSH-CAM on three of the defect's structures and on the perfect cell, with the atoms held. Those are the states that were stable in r²SCAN or might become so, and the hybrid hasn't tested any other charge. The valence-band top is the perfect cell's highest level, moved by r²SCAN's step from its k-point to the true top, and the gap of 4.2 eV is DD-RSH-CAM's by our DFT code. These values leave out spin–orbit coupling, which narrows the ground state's gap by 0.11 eV. DD-RSH-CAM's share of exact exchange falls from 100% at short range to 17% at long range, which is the inverse of the crystal's electronic permittivity, and is half way between at 0.3 Å. Where a band edge is made of d levels whose shell isn't full, DD-RSH-CAM's gap can be far too wide: by 1 to 3 eV in the monoxides from MnO to NiO (Liu et al., 2020, J. Phys.: Condens. Matter 32, 015502). In our tests it is 0.7 eV too wide in TiO₂, whose shell is empty, and in LiCoO₂, whose cobalt has no moment, it is 6.5 eV where HSE06 gives 4.2.", "As the Fermi level rises through the gap, the defect's charge goes from 0 to −1. (0/−1) lies 4.18 eV above the valence-band top and 0.04 eV below the conduction-band bottom. No positive state was found to be stable in the gap.", "Counting from the valence-band top, the study from r²SCAN's energies, in HSE06's gap of 3.3 eV, has no level in the gap.", "At a charge of −1, with one unpaired electron and 51% of the atoms' spin on two Au, it has 1 O at 1.44 Å. At a charge of 0, it has 1 O at 1.45 Å, and one O atom has moved 0.7 Å away from it.", "At a charge of 0, DD-RSH-CAM leaves a force of 2.0 eV/Å, net of any in the perfect cell, on an atom, so that state might gain up to some tenths of an eV by relaxing.", "No run was made at a positive charge, since the search stops where PBEsol shows no level of the defect's own for more holes, so such a state isn't ruled out.", "The level (0/−1) lies so near the conduction-band bottom that the charge −1 may not be stable."]}, "run_times": {"this_property": ["Our DFT code, r²SCAN DFPT permittivity and Born charges with their ground state (14 atoms, 75 k-points, further k-points of its own for the field's response): 24 s on 4 vCPUs (Intel Xeon 6975P-C).", "Our DFT code, RPA@r²SCAN dielectric matrix at one q-point with its ground state (14 atoms, 4 k-points, 820 empty bands, 150 eV screening cutoff): 10 s on 16 vCPUs (AMD EPYC).", "Our DFT code, DD-RSH-CAM single point (14 atoms, 4×4×4 k-mesh): 32 s on 16 vCPUs (AMD EPYC).", "Our DFT code, DD-RSH-CAM's screened stand-in single point with band energies (14 atoms, 4×4×4 k-mesh, bands at 2 k-points): 64 s on 16 vCPUs (Intel Xeon).", "Our DFT code, r²SCAN single point (14 atoms, 4×4×4 k-mesh): 8 s on 4 vCPUs (AMD EPYC).", "Our DFT code, HSE06 single point with band energies (14 atoms, 4×4×4 k-mesh, bands at 2 k-points): 44 s on 16 vCPUs (AMD EPYC).", "Our DFT code, r²SCAN single point with band energies (14 atoms, 5×5×5 k-mesh, bands at 4 k-points): 10 s on 4 vCPUs (AMD EPYC).", "Our DFT code, r²SCAN DFPT Γ-point phonons, permittivity and Born charges with their ground state (14 atoms, 75 k-points, further k-points of its own for the field's response): 20 s on 16 vCPUs (AMD EPYC).", "pydefect, finite-size charge corrections, 8 runs: 2 to 3 s each on 4 vCPUs, summing to 18 s.", "Its runs, timed or not, include those on the perfect crystal, and the semilocal search for the defect's structures."]}}